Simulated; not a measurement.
{"material": "amorphous SiO₂/largely crystalline HfO₂ with an oxide layer of 50% Ce and 50% Nb", "family": "dipole layers between amorphous silica and largely crystalline hafnia", "design": {"dopant": "Nb", "codopant": "Ce", "share": 50}, "added_cations_1e14_per_cm2": {"Ce": 3.63, "Nb": 3.63}, "method": "Learned potentials made this structure. NEP89 quenched the two films, and PET-MAD relaxed them, and then, with every mass set to 25 u, melted the middle of the stack at 5000 K, held it at 3200 K for 4.5 ps, cooled it to 1400 K in 9 ps and then to 100 K, and relaxed it. r²SCAN at 500 eV (PAW, Γ point, dipole correction) then relaxed it for up to 12 steps, towards 0.12 eV/Å. Atoms tagged 0 stayed where the potentials put them, and those tagged 2 moved as one body. The undoped stacks' and crystalline oxides' values were calculated beforehand in the DFT code, with the same PAW files. A threshold shift is the vacuum step of a blank, which is the same stack with a layer of HfO₂, less this stack's.", "check_against_measurements": "This method missed its check: for six elements, differences between mean shifts were 0.32 V off, where 0.25 was allowed and predicting no change gives 0.44. That supports a large change's direction, and not its size. The other quantities are unchecked. No measured shift was compared for Ce. No measured shift was compared for Nb.", "limits": "There is no silicon channel, gate metal or fixed charge, and the layer was put at the interface by hand. The potentials have no explicit long-range electrostatics. PET-MAD's energies favour large dipoles more than r²SCAN's do, so it probably exaggerates differences between layers. The slab's free faces can set its gap. The melt's height is fixed by an assumed volume for each oxide, which the added thickness mostly repeats.", "note": "This is one small glass. Its step scatters from glass to glass by 0.6 to 1.2 V, depending on the layer, so only the mean of many is a prediction. A state's shares are as the DFT code divides it among the atoms, and another division would give other shares.", "zero_of_the_shifts": "The blank only adds HfO₂ to HfO₂, which should shift nothing, yet its vacuum step lies 0.26 ± 0.05 V from that of the stack with no layer, for an unknown cause. So the zero of these shifts is unsure by about that much, and those from the blank were mostly more negative than the measured ones.", "threshold_shift_of_all_cells_V": {"mean": -0.477, "standard_error": 0.052, "cells": 123, "mean_from_the_stack_with_no_layer": -0.204}, "r2SCAN": {"vacuum_step_hafnia_less_silica_eV": -0.241, "slab_gap_eV": 0.698, "highest_filled_state_shares": {"O": 0.95, "Si": 0.0, "Hf": 0.05, "Ce": 0.01, "Nb": 0.0}, "lowest_empty_state_shares": {"O": 0.03, "Si": 0.0, "Hf": 0.0, "Ce": 0.97, "Nb": 0.0}, "threshold_shift_V": -0.213, "largest_force_left_eV_per_angstrom": 0.112, "dopants": {"Ce": {"effective_coordination_number": 4.38, "oxygen_bond_angstrom": 2.186, "share_of_its_oxygens_on_Si": 0.33, "share_of_its_oxygens_on_Hf": 0.56}, "Nb": {"effective_coordination_number": 4.54, "oxygen_bond_angstrom": 1.912, "share_of_its_oxygens_on_Si": 0.29, "share_of_its_oxygens_on_Hf": 0.47}}, "Si_O_Si_bridges": 42, "oxygens_on_one_Si": 12, "O_O_bonds": 0}, "structure_from_the_learned_potentials": {"cell_angstrom": [10.5, 10.5, 30.0], "elements": "O O Si Si Si O O O Si O O Si O O Si O Si O Si Si O O O O O Si O Si O O O O Si O Si Si O O Si O O O O Si O O O O O O Si O O Si O O O O O O Si O Si O Si Si O O O Si Si O O O O O O O Hf O O Hf O Hf O Hf Hf O Hf O Hf Hf O O Hf O O O Hf O O O O O O Hf O O Hf O O Hf O O Hf O Hf O Hf O Hf Hf Hf O Hf O Hf O O O Hf O O O O O O O O O Hf O O Hf O O Ce O O Nb O Nb Ce Ce O Nb Nb Ce O O O O O O O O O O O O", "tags": "11100011100110011011101000011110000000100010011110101111001111101011100022111121112122111221121122212221122111211111211112212211121212112211111211111111111111111111111111", "positions_angstrom": [[2.404, 10.034, 10.512], [1.612, 2.065, 10.824], [9.068, 4.009, 12.567], [5.177, 0.056, 7.073], [10.236, 8.836, 7.459], [8.065, 0.122, 8.772], [8.553, 5.295, 16.531], [4.631, 8.749, 11.599], [8.045, 2.026, 10.826], [1.141, 4.42, 7.853], [4.697, 5.555, 5.892], [3.863, 4.704, 10.787], [2.403, 1.56, 16.428], [2.021, 5.082, 5.488], [1.091, 3.98, 6.286], [9.082, 4.353, 14.137], [4.376, 0.323, 14.213], [6.965, 6.523, 7.036], [9.098, 10.121, 9.908], [6.175, 3.712, 9.392], [1.294, 6.288, 9.814], [5.476, 10.496, 8.636], [8.15, 6.697, 9.495], [4.266, 1.364, 6.674], [8.49, 2.088, 7.043], [3.159, 6.142, 6.018], [2.283, 10.496, 5.702], [5.496, 1.147, 9.714], [2.656, 4.304, 11.809], [5.945, 10.457, 14.059], [4.125, 6.266, 11.135], [9.384, 10.019, 6.663], [2.674, 8.983, 6.216], [4.204, 9.258, 6.794], [2.622, 1.268, 6.686], [8.585, 3.684, 6.7], [8.774, 4.814, 7.88], [2.877, 6.382, 7.605], [2.496, 1.038, 9.885], [6.706, 0.15, 6.467], [2.934, 7.616, 5.334], [1.292, 8.655, 7.048], [8.365, 2.582, 12.316], [8.154, 0.487, 7.194], [1.854, 2.555, 6.108], [8.376, 9.412, 11.143], [3.182, 4.498, 9.356], [3.38, 4.447, 16.316], [5.326, 4.009, 10.765], [9.471, 7.399, 7.266], [7.901, 4.389, 15.261], [7.084, 4.106, 6.109], [6.718, 7.188, 11.619], [1.547, 3.121, 12.066], [5.784, 2.342, 8.69], [6.631, 1.156, 10.89], [10.009, 3.853, 5.853], [5.543, 4.683, 8.256], [2.161, 8.329, 12.45], [8.223, 5.069, 11.695], [8.174, 6.577, 11.111], [5.035, 6.947, 13.55], [3.148, 9.449, 11.849], [2.164, 1.002, 8.246], [5.11, 7.231, 11.983], [2.068, 5.464, 8.669], [9.394, 1.17, 10.458], [4.02, 1.444, 10.289], [4.314, 1.834, 14.812], [8.352, 6.4, 7.898], [6.032, 5.204, 6.782], [10.206, 9.215, 9.04], [9.392, 3.354, 23.021], [1.886, 10.214, 22.402], [10.075, 1.999, 21.116], [7.752, 7.919, 15.427], [7.703, 3.327, 9.867], [10.357, 6.145, 18.856], [3.328, 8.615, 22.851], [10.11, 3.25, 18.68], [7.632, 3.916, 20.791], [7.154, 6.999, 17.134], [9.97, 8.698, 24.666], [5.852, 3.728, 21.748], [1.917, 1.619, 24.327], [3.098, 1.578, 22.664], [8.499, 2.448, 19.812], [5.022, 5.757, 21.815], [4.219, 4.601, 18.291], [4.146, 3.396, 22.817], [8.703, 1.435, 22.816], [0.654, 0.184, 20.572], [3.506, 8.258, 20.848], [6.827, 4.77, 23.562], [5.955, 0.065, 21.799], [6.658, 5.178, 14.623], [9.783, 7.048, 22.78], [7.229, 7.761, 24.592], [5.954, 6.634, 23.641], [8.927, 10.003, 14.176], [9.897, 10.189, 22.526], [1.521, 3.57, 22.528], [1.998, 8.666, 24.481], [6.643, 2.08, 22.587], [2.481, 8.387, 17.729], [0.643, 6.941, 24.241], [1.74, 6.83, 22.542], [2.107, 1.855, 20.882], [5.464, 7.36, 20.496], [2.366, 5.158, 20.787], [1.909, 5.045, 24.55], [3.601, 1.738, 19.201], [4.44, 0.143, 18.029], [1.325, 6.142, 14.083], [7.892, 9.973, 19.142], [1.817, 0.606, 18.861], [8.736, 5.258, 22.782], [4.005, 4.335, 14.036], [1.016, 3.728, 20.546], [3.655, 7.156, 15.669], [8.912, 6.921, 20.098], [3.04, 5.191, 22.842], [0.528, 3.403, 24.222], [3.758, 9.801, 15.334], [8.399, 8.557, 23.187], [9.912, 1.438, 24.509], [0.659, 1.64, 17.519], [9.885, 5.143, 21.06], [7.797, 0.795, 20.828], [7.396, 10.351, 23.185], [10.357, 4.82, 17.354], [9.933, 5.228, 24.562], [9.452, 7.223, 11.876], [5.413, 8.406, 22.404], [7.464, 6.844, 21.977], [6.115, 9.332, 20.065], [3.958, 6.781, 23.902], [4.324, 0.038, 23.089], [4.755, 2.657, 17.663], [7.502, 10.241, 17.04], [9.158, 9.369, 16.095], [4.832, 3.661, 19.946], [5.601, 8.192, 17.387], [0.704, 10.288, 24.115], [10.128, 0.576, 16.363], [1.77, 2.617, 13.582], [1.98, 7.172, 19.735], [9.72, 0.517, 19.043], [5.631, 5.492, 16.934], [4.018, 9.102, 17.076], [8.634, 8.762, 20.7], [4.79, 5.593, 15.02], [1.04, 6.611, 11.924], [7.501, 9.152, 13.179], [1.4, 5.983, 16.928], [2.668, 2.977, 15.297], [1.742, 7.145, 15.571], [6.234, 1.483, 16.664], [4.185, 6.437, 19.152], [8.641, 8.202, 18.053], [7.558, 2.946, 15.838], [2.327, 3.442, 18.796], [7.083, 6.57, 19.289], [4.565, 1.23, 20.87], [0.723, 8.69, 20.206], [0.783, 3.413, 16.229], [0.428, 8.425, 15.674], [7.194, 1.652, 18.584], [0.136, 4.011, 12.024], [3.462, 0.159, 12.881]]}, "structure_after_r2SCAN": {"cell_angstrom": [10.5, 10.5, 30.0], "elements": "O O Si Si Si O O O Si O O Si O O Si O Si O Si Si O O O O O Si O Si O O O O Si O Si Si O O Si O O O O Si O O O O O O Si O O Si O O O O O O Si O Si O Si Si O O O Si Si O O O O O O O Hf O O Hf O Hf O Hf Hf O Hf O Hf Hf O O Hf O O O Hf O O O O O O Hf O O Hf O O Hf O O Hf O Hf O Hf O Hf Hf Hf O Hf O Hf O O O Hf O O O O O O O O O Hf O O Hf O O Ce O O Nb O Nb Ce Ce O Nb Nb Ce O O O O O O O O O O O O", "tags": "11100011100110011011101000011110000000100010011110101111001111101011100022111121112122111221121122212221122111211111211112212211121212112211111211111111111111111111111111", "positions_angstrom": [[2.225, 10.037, 10.477], [1.55, 2.119, 10.722], [9.001, 4.086, 12.416], [5.177, 0.056, 7.073], [10.236, 8.836, 7.459], [8.065, 0.122, 8.772], [8.596, 5.541, 16.314], [4.54, 8.834, 11.365], [7.992, 1.992, 10.82], [1.141, 4.42, 7.853], [4.697, 5.555, 5.892], [3.847, 4.753, 10.795], [2.499, 1.837, 16.325], [2.021, 5.082, 5.488], [1.091, 3.98, 6.286], [9.118, 4.539, 13.953], [4.369, 0.508, 13.997], [6.965, 6.523, 7.036], [9.073, 10.075, 9.913], [6.117, 3.697, 9.406], [1.302, 6.286, 9.825], [5.476, 10.496, 8.636], [8.174, 6.774, 9.454], [4.266, 1.364, 6.674], [8.49, 2.088, 7.043], [3.159, 6.142, 6.018], [2.283, 10.496, 5.702], [5.428, 1.118, 9.74], [2.554, 4.383, 11.722], [5.922, 10.619, 13.82], [4.094, 6.314, 11.144], [9.384, 10.019, 6.663], [2.674, 8.983, 6.216], [4.204, 9.258, 6.794], [2.622, 1.268, 6.686], [8.585, 3.684, 6.7], [8.774, 4.814, 7.88], [2.877, 6.382, 7.605], [2.43, 1.031, 9.871], [6.706, 0.15, 6.467], [2.934, 7.616, 5.334], [1.292, 8.655, 7.048], [8.298, 2.646, 12.274], [8.154, 0.487, 7.194], [1.854, 2.555, 6.108], [8.355, 9.274, 11.087], [3.205, 4.522, 9.344], [3.518, 4.649, 16.032], [5.299, 4.04, 10.789], [9.471, 7.399, 7.266], [7.938, 4.629, 15.073], [7.084, 4.106, 6.109], [6.678, 7.261, 11.474], [1.466, 3.176, 11.947], [5.613, 2.352, 8.742], [6.585, 1.122, 10.891], [10.009, 3.853, 5.853], [5.543, 4.683, 8.256], [2.168, 8.328, 12.44], [8.116, 5.101, 11.533], [8.153, 6.649, 11.054], [5.123, 7.306, 13.444], [3.067, 9.48, 11.76], [2.164, 1.002, 8.246], [5.089, 7.373, 11.847], [2.068, 5.464, 8.669], [9.337, 1.101, 10.537], [3.954, 1.347, 10.336], [4.291, 2.046, 14.521], [8.352, 6.4, 7.898], [6.032, 5.204, 6.782], [10.206, 9.215, 9.04], [9.425, 3.736, 22.715], [1.92, 10.597, 22.096], [10.084, 2.344, 20.812], [7.775, 8.12, 15.261], [7.65, 3.247, 9.803], [10.316, 6.514, 18.487], [3.362, 8.997, 22.545], [10.161, 3.583, 18.412], [7.728, 4.262, 20.559], [7.201, 7.197, 17.021], [10.004, 9.08, 24.36], [5.932, 4.122, 21.518], [1.95, 2.002, 24.021], [3.131, 1.96, 22.358], [8.505, 2.81, 19.499], [5.047, 6.155, 21.526], [4.198, 4.909, 18.116], [4.179, 3.779, 22.511], [8.737, 1.817, 22.51], [0.594, 0.464, 20.325], [3.5, 8.634, 20.542], [6.861, 5.153, 23.255], [5.982, 0.452, 21.516], [6.708, 5.406, 14.392], [9.816, 7.43, 22.474], [7.263, 8.143, 24.286], [5.987, 7.017, 23.334], [8.93, 10.098, 13.978], [9.93, 10.572, 22.22], [1.555, 3.952, 22.221], [2.031, 9.048, 24.175], [6.656, 2.443, 22.325], [2.432, 8.624, 17.424], [0.676, 7.323, 23.935], [1.774, 7.212, 22.236], [2.09, 2.18, 20.593], [5.518, 7.728, 20.212], [2.415, 5.496, 20.436], [1.943, 5.427, 24.244], [3.55, 1.955, 18.901], [4.432, 0.36, 17.799], [1.406, 6.207, 14.122], [7.862, 10.349, 18.869], [1.796, 0.814, 18.626], [8.77, 5.64, 22.476], [4.077, 4.647, 13.73], [1.04, 4.035, 20.266], [3.742, 7.412, 15.527], [9.084, 7.418, 19.876], [3.074, 5.573, 22.536], [0.562, 3.785, 23.915], [3.806, 10.055, 15.201], [8.433, 8.94, 22.881], [9.946, 1.82, 24.203], [0.661, 1.862, 17.268], [9.981, 5.561, 20.758], [7.812, 1.198, 20.538], [7.43, 10.733, 22.879], [10.43, 5.107, 17.111], [9.966, 5.611, 24.256], [9.459, 7.143, 11.897], [5.447, 8.788, 22.098], [7.499, 7.229, 21.703], [6.107, 9.718, 19.766], [3.992, 7.163, 23.596], [4.358, 0.421, 22.783], [4.768, 2.921, 17.478], [7.55, 10.575, 16.734], [9.207, 9.59, 15.933], [4.989, 4.115, 19.693], [5.715, 8.48, 17.164], [0.738, 10.67, 23.809], [10.338, 0.705, 16.044], [1.729, 2.701, 13.456], [1.998, 7.473, 19.483], [9.726, 0.887, 18.735], [5.693, 5.744, 16.744], [4.066, 9.286, 16.883], [8.568, 9.221, 20.506], [4.853, 5.824, 14.815], [1.055, 6.595, 11.951], [7.444, 9.135, 13.187], [1.691, 6.095, 16.96], [2.685, 3.196, 15.11], [1.828, 7.299, 15.583], [6.184, 1.748, 16.417], [4.228, 6.82, 18.854], [8.678, 8.594, 17.861], [7.572, 3.194, 15.648], [2.376, 3.711, 18.55], [7.19, 6.945, 19.092], [4.572, 1.606, 20.564], [0.534, 8.91, 19.952], [0.845, 3.651, 15.981], [0.307, 8.337, 15.66], [7.198, 1.96, 18.303], [0.06, 4.051, 11.855], [3.382, 0.215, 12.754]]}, "run_times": ["melt and quench of 2 cells with the learned potential PET-MAD, 64 runs (170 atoms): 2,594 to 6,460 s each on 4 vCPUs (AMD EPYC, Intel Xeon).", "r²SCAN relaxation, 128 runs (170 atoms): 470 to 13,228 s each on 16 vCPUs (AMD EPYC, Intel Xeon).", "HSE06 single point, 4 runs (170 atoms): 803 to 1,091 s each on 16 vCPUs (AMD EPYC)."]}